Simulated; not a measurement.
{"formula": "GaOBr", "space_group": "Pca2_1", "property": "refractive index and optical absorption", "method": {"name": "r²SCAN+rVV10 by independent particles, moved to HSE06's gap, without excitons, local fields, phonons or spin–orbit coupling", "program": "dft", "known_error": "In our tests on 54 crystals with direct gaps over 1.2 eV, it missed the refractive index measured below the gap by 3% on average, while Abbe numbers were about a quarter too high, and absorption near the edge was often only half the measured."}, "notes": ["Local fields would lower the index and the absorption most for light polarised perpendicular to its layers. In our tests on four layered semiconductors, that index less the one within the layers was 0.2 to 0.6 too high, so a large birefringence may be half the real one, and a small one many times too small or of the wrong sign.", "The onsets share the error of HSE06's gap. In our tests on 31 oxides and halides of Zn, Cd, Ga, In, Ge, Sn or Sb, HSE06's gap was nearly always narrower than the measured one, by 0.55 eV on average.", "The remaining notes are on the crystal's structure and ground state.", "The gap in r²SCAN+rVV10 is typically 20 to 30% too narrow, by our tests."], "caution": "Some of these results are doubtful; see the notes after them.", "values": {"refractive_index_at_long_wavelengths": 1.81, "electronic_permittivity": 3.28, "refractive_index_at_589_nm": 1.85, "refractive_index_at_589_nm_by_polarisation": {"along a": 1.77, "along b": 1.97, "along c": 1.79}, "birefringence_at_long_wavelengths": 0.181, "birefringence_at_589_nm": 0.198, "abbe_number": 29, "onset_of_direct_absorption_at_1_per_μm_eV": 3.51, "onset_above_band_gap_eV": 0.2, "onset_of_direct_absorption_at_10_per_μm_eV": 5.46, "direct_absorption_at_589_nm_per_μm": 0, "efficiency_of_an_ideal_solar_cell_0.5_μm_thick_by_direct_absorption_percent": 1.4}, "structure": {"cell": {"a": 5.708, "b": 8.718, "c": 5.087}, "sites": [["Ga", "4a", 0.0851, 0.0992, 0], ["O", "4a", 0.1278, 0.0395, 0.3475], ["Br", "4a", 0.0071, 0.6585, 0.3888]], "relaxed_in": "r²SCAN+rVV10", "starting_structure": "a calculated one, made by putting other elements into a structure from the Materials Project or the Crystallography Open Database and relaxing it with the learned potential PET-OMat"}, "ground_state": {"method": "r²SCAN+rVV10", "program": "dft", "energy_above_hull_meV_per_atom": 5, "magnetic_order": "none"}, "notes_on_the_results": {"notes": ["Every transition is moved up by 0.83 eV, which makes the least direct gap 3.30 eV, as in HSE06. That is also its band gap.", "The transition across r²SCAN+rVV10's least direct gap, at Γ, is weak: its Kane energy 2|p|²/m is 0.63 eV, as a mean over polarisations (1.9 along a, 0.00 along b and 0.00 along c). The first transition at that point whose mean Kane energy is 1 eV or more lies 1.37 eV higher.", "Some polarisation reaches 1 per μm at 3.34 eV, and at 3.90 eV all of them do, a spread of 0.56 eV. By axis, it is first reached at 3.34 eV along a, 3.90 eV along b and 3.51 eV along c.", "Up to 10 eV, the mean ε₂, smoothed by 0.1 eV, has a peak of 4.9 at 9.3 eV.", "Spin–orbit coupling, which is left out, narrows the band gap by 0.09 eV, and may move the onsets by as much.", "The remaining notes are on the crystal's structure and ground state.", "Learned potentials relaxed some other structures of this formula and put them higher, and DFT didn't calculate them, so one may still be lower."]}, "run_times": {"this_property": ["HSE06 single point with band energies (12 atoms, 54 k-points, bands at 2 k-points): 24 s on 16 vCPUs (Intel Xeon).", "r²SCAN+rVV10 single point with independent-particle optics (12 atoms, 72 k-points, 36-point k-mesh for the optics, 101 bands, k·p interpolation between the k-points): 82 s on 4 vCPUs (Intel Xeon).", "r²SCAN+rVV10 single point with independent-particle optics (12 atoms, 72 k-points, 1 k-point for the optics, 20 empty bands): 46 s on 4 vCPUs (Intel Xeon).", "Together these used 15 vCPU-minutes."]}}